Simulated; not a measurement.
{"formula": "CaF2", "space_group": "Fm-3m", "property": "point defect", "of": {"defect": "Sc on Ca's site"}, "method": {"name": "r²SCAN supercell at one k-point, searched from several starting structures in PBEsol, corrected for its size, and set against HSE06's band edges, with the energies of the states that are stable or nearly so from a larger supercell of 117 atoms", "program": "VASP 6.6.1, with our DFT code for the band edges and the permittivity, and pydefect 0.10.1 for the correction", "known_error": "Twenty donors' levels were 0.15 eV from measured ones on average, but the seven deeper than 0.1 eV were 0.4 off and the worst 1.4; formation energies were 0.5 eV off for Schottky and Frenkel pairs, nearly all in halides, and a like calculation of neutral oxygen vacancies was 0.8 eV off; those tests had no larger supercell."}, "notes": ["Where Sc has a partly filled d or f shell, its levels are less sure, since r²SCAN misplaces such a shell.", "The remaining notes are on the crystal's structure and ground state.", "The gap of a halide in r²SCAN is typically 25 to 35% too narrow, by our tests."], "caution": "Some of these results are doubtful; see the notes after them.", "values": {"host_band_gap_eV": 9.45, "stable_charges": [1, 0, -1], "transition_levels": [{"charges": "+1/0", "above_valence_band_eV": 7.59, "below_conduction_band_eV": 1.86}, {"charges": "0/-1", "above_valence_band_eV": 9.39, "below_conduction_band_eV": 0.06}], "formation_energy_with_fermi_level_at_valence_band_top_eV": {"+1": -6.82, "0": 0.77, "-1": 10.16, "-2": 20.03}, "formation_energy_with_fermi_level_in_mid_gap_eV": -2.1, "growth_for_these_energies": {"favours_the_defect": "most", "chemical_potentials_from_elements_at_0_K_eV": {"Sc": 0.0, "Ca": -1.39}, "in_equilibrium_with": ["elemental Sc", "solid ScF₃ from the Materials Project"]}, "unpaired_electrons": {"+1": 0, "0": 1, "-1": 2}, "capture_of_a_carrier": {"charge_before": 0, "captures": "hole", "zero_phonon_line_eV": 7.59, "relaxation_energy_eV": 1.59, "mean_phonon_energy_meV": 49, "huang_rhys_factor": 32.1, "classical_barrier_to_nonradiative_capture_eV": 5.67, "emission_peak_if_radiative_eV": 6.0, "emission_width_at_300_K_eV": 0.77}}, "structure": {"cell": {"a": 5.44}, "sites": [["Ca", "4a", 0, 0, 0], ["F", "8c", 0.25, 0.25, 0.25]], "relaxed_in": "r²SCAN", "starting_structure": "a measured one from the Crystallography Open Database"}, "ground_state": {"method": "r²SCAN", "program": "our DFT code", "energy_above_hull_meV_per_atom": 0, "magnetic_order": "none"}, "notes_on_the_results": {"notes": ["Charges from +1 to −3 were calculated, in a supercell of 60 atoms whose images lie 10.2 Å apart. There, at one mean-value k-point, away from Γ, VASP relaxed 16 defect structures with PBEsol, and then, with r²SCAN, the best at each charge that the defect held. A relaxation stops, often at its first step in the second functional, once it is predicted to gain under 4 meV more in the first or 8 meV in the second, and that gain is counted. One that runs out of steps may have up to 50 meV left. The size correction (after Kumagai and Oba) uses a static permittivity of 7.2.", "Aligned by the mean electrostatic potential, HSE06's valence-band top lies 1.03 eV below r²SCAN's, and its conduction-band bottom 0.38 eV above r²SCAN's, whose gap is 8.03 eV with the supercell's settings. Unless it is said below, a deep level stays put while those edges move, so its depth changes by that edge's shift.", "With r²SCAN, VASP also relaxed the states that are stable or nearly so in a larger supercell, of 117 atoms whose images lie 12.8 Å apart, and corrected them likewise. That changed their energies by 0.00 eV at +1, 0.00 eV at 0 and +0.04 eV at −1. The results include those changes, while the structures, the relaxation that follows a capture and any other state's energy are the first cell's. Counting from the valence-band top, the first cell alone gave (+1/0) at 7.59 eV; (0/−1) at 9.35 eV.", "At a charge of +1, it has 8 F at 2.19 Å, where Ca had 8 F at 2.36 Å. At a charge of 0, with one unpaired electron and 96% of the atoms' spin on one Sc, it has 8 F at 2.31 Å, where Ca had 8 F at 2.36 Å. At a charge of −1, with two unpaired electrons and 82% of the atoms' spin on one Sc, it has 8 F at 2.35 to 2.46 Å, where Ca had 8 F at 2.36 Å.", "At a charge of 0 the defect can capture a hole from the valence-band top, which frees 7.59 eV. The atoms then move, by 1.7 amu^½ Å in mass-weighted distance, and give 1.59 eV to phonons, so the emission peaks at 6.00 eV. Of that relaxation, 0.68 eV is the correction for the cell's size, mostly for the ions' polarisation beyond it. The motion and its forces are only those within the cell. By the forces that set off that motion, the phonons' mean energy is 49 meV, and so the Huang–Rhys factor is 32. That makes the band 0.66 eV wide at half its height in the cold, and 0.77 eV at 300 K. The two states' parabolas cross 5.7 eV up, which is the classical barrier to capture without light. Any error in HSE06's gap passes into these energies. Stiff modes rule the phonons' mean energy, so the Huang–Rhys factor is a lower bound. The hole is taken from its band's edge, though by this method it first traps itself in this crystal, by 1.76 eV, which would lower the zero-phonon line by as much. In our tests in GaN, this method's emission peaks were 0.15 to 0.9 eV too low.", "With the Fermi level at the valence-band top, the formation energy is 30.32 eV at a charge of −3. By these runs that charge is never stable, and in a larger cell the defect may not keep it.", "F₂ is taken as no richer than at 1000 K and 1 bar, and all else is at 0 K. With the Fermi level less than 6.82 eV above the valence-band top its energy is below zero, so it would form until it had pushed the Fermi level back.", "At a charge of −2, where it isn't stable, the last carriers may be the band's own, which only so small a cell holds near the defect. The level (0/−1) lies inside r²SCAN's own conduction band, and would leave the gap if it moved with that edge to HSE06's. The level (0/−1) lies so near the conduction-band bottom that the charge −1 may not be stable. Each charge's spin was chosen in PBEsol, at a k-point that splits degenerate levels, so a higher one may be the true one. Places off the site weren't searched at a charge of +1, and so small an ion may lie lower at one. Only the nearest neighbours are listed, so longer bonds may be left out. HSE06 often makes so wide a gap too narrow, by a few tenths of an eV or, in the widest, by over 2 eV, so levels may lie further from one edge or both than is given, and one just inside the true gap may be missed. The edges' error also passes into the formation energies of charged states, and of those with a shallow or localised carrier.", "The remaining notes are on the crystal's structure and ground state.", "Only estimates put some other structures of this formula higher, so one may still be lower. They rest partly on a stored DFT result in our DFT code's r²SCAN+rVV10, shifted by a fit to the scale of our DFT code's r²SCAN, and partly on a structure that a learned potential relaxed, and DFT didn't."]}, "run_times": {"this_property": ["Our DFT code, r²SCAN single point (3 atoms, 6×6×6 k-mesh): 3 s on 4 vCPUs (AMD EPYC).", "Our DFT code, HSE06 single point with band energies (3 atoms, 5×5×5 k-mesh, bands at 3 k-points): 5 s on 16 vCPUs (AMD EPYC).", "Our DFT code, r²SCAN single point with band energies (3 atoms, 432 k-points, bands at 4 k-points): 3 s on 4 vCPUs (AMD EPYC).", "Our DFT code, r²SCAN DFPT Γ-point phonons, permittivity and Born charges with their ground state (3 atoms, 6×6×6 k-mesh, 6×6×6 k-mesh for the density and further k-points of its own for the field's response): 6 s on 4 vCPUs (AMD EPYC).", "pydefect, finite-size charge corrections, 21 runs: 2 to 3 s each on 4 vCPUs (Intel Xeon), summing to 47 s.", "Its runs, timed or not, include those on the perfect crystal, and any on an element, but not those behind its hull of competing phases."]}}